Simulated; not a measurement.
{"formula": "K2CeCu2S4", "space_group": "C2/m", "property": "spin–orbit splittings at the band edges", "method": {"name": "r²SCAN with spin–orbit coupling", "program": "dft", "known_error": "In our tests on 11 semiconductors with no atom heavier than tellurium, r²SCAN's split-off energies were typically 5% under the measured ones (in Carrier and Wei, arXiv:cond-mat/0403409), while its gaps are usually too narrow, and its spin splittings have had only one test against measurement (Sakano et al., arXiv:1205.3005)."}, "notes": ["The bands, and so the gap, were made self-consistent with spin–orbit coupling, with no atom moved.", "The crystal has an inversion, which with time reversal keeps every level twofold, so no band's spins are split.", "Coordinates of k are in the reciprocal axes of the conventional cell.", "The remaining notes are on the crystal's structure and ground state.", "r²SCAN leaves the 4f electron of trivalent Ce at the Fermi level, which can make an insulator a metal. A partly filled 4f shell has several states in r²SCAN, and a calculation can end in one that is up to 0.1 eV per atom above the lowest.", "r²SCAN puts Cu's and Ag's filled d levels too high, so such a compound's gap is typically 0.6 to 1.1 eV too narrow, and can close."], "caution": "The crystal's structure or ground state is in some doubt; see the notes after the results.", "values": {"r²SCAN_gap_without_the_coupling_eV": 0.34, "r²SCAN_gap_with_the_coupling_eV": 0.22, "valence_top_at": "Γ", "conduction_bottom_at": "near k = (0.06, 0.5, −0.03)", "valence_spin_splitting_meV": 0, "valence_spin_splitting_coefficient_α_eV_Å": 0, "conduction_spin_splitting_meV": 0, "conduction_spin_splitting_coefficient_α_eV_Å": 0}, "structure": {"cell": {"a": 14.415, "b": 3.968, "c": 7.553, "beta": 110.12}, "sites": [["K", "4i", 0.1363, 0, 0.563], ["Ce", "2a", 0, 0, 0], ["Cu", "4i", 0.3202, 0, 0.0141], ["S", "4i", 0.2014, 0, 0.1705], ["S", "4i", 0.4778, 0, 0.2353]], "relaxed_in": "r²SCAN", "starting_structure": "a calculated one from the Materials Project"}, "ground_state": {"method": "r²SCAN", "program": "dft", "energy_above_hull_meV_per_atom": 0, "magnetic_order": "none"}, "notes_on_the_results": {"notes": ["Without the coupling, neither edge is a threefold level that lies clear of the other bands, so no split-off energy is given.", "The remaining notes are on the crystal's structure and ground state.", "Its Ce comes out tetravalent, with no moment, which is doubtful in a compound without N, O, F or Cl: in our tests Ce was trivalent in all 30 such compounds that had a gap and a measured structure, though most of their formulas ask for that. So the real crystal, if it exists, may have moments on Ce, and then a narrower gap or none, whatever the method's usual error."]}, "run_times": {"this_property": ["r²SCAN+SOC single point with band energies (9 atoms, 80 k-points, with a search for the band edges over many further k-points): 18 s on 16 vCPUs (AMD EPYC)."]}}